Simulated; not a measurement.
{"formula": "Ca3MgBr6Cl2", "space_group": "C2/m", "property": "spin–orbit splittings at the band edges", "method": {"name": "r²SCAN with spin–orbit coupling", "program": "dft", "known_error": "In our tests on 11 semiconductors with no atom heavier than tellurium, r²SCAN's split-off energies were typically 5% under the measured ones (in Carrier and Wei, arXiv:cond-mat/0403409), while its gaps are usually too narrow, and its spin splittings have had only one test against measurement (Sakano et al., arXiv:1205.3005)."}, "notes": ["The bands, and so the gap, were made self-consistent with spin–orbit coupling, with no atom moved.", "The crystal has an inversion, which with time reversal keeps every level twofold, so no band's spins are split.", "The remaining notes are on the crystal's structure and ground state.", "The gap of a halide in r²SCAN+rVV10 is typically 25 to 35% too narrow, by our tests."], "structure": {"cell": {"a": 13.918, "b": 8.107, "c": 6.24, "beta": 93.31}, "sites": [["Ca", "2a", 0, 0, 0], ["Ca", "4f", 0.25, 0.25, 0.5], ["Mg", "2d", 0, 0.5, 0.5], ["Br", "4i", 0.3496, 0, 0.7446], ["Br", "8j", 0.0833, 0.2612, 0.7497], ["Cl", "4i", 0.1679, 0, 0.2554]], "relaxed_in": "r²SCAN+rVV10", "starting_structure": "a calculated one from the Alexandria database"}, "values": {"r²SCAN_gap_without_the_coupling_eV": 4.81, "r²SCAN_gap_with_the_coupling_eV": 4.73, "valence_top_at": "Γ", "conduction_bottom_at": "Γ", "valence_spin_splitting_meV": 0, "valence_spin_splitting_coefficient_α_eV_Å": 0, "conduction_spin_splitting_meV": 0, "conduction_spin_splitting_coefficient_α_eV_Å": 0}, "ground_state": {"method": "r²SCAN+rVV10", "program": "dft", "energy_above_hull_meV_per_atom": 27, "magnetic_order": "none"}, "notes_on_the_results": {"notes": ["Without the coupling, neither edge is a threefold level that lies clear of the other bands, so no split-off energy is given."]}, "run_times": {"this_property": ["r²SCAN single point, 2 runs (12 atoms): 7 s (30 k-points) and 17 s (120 k-points) on 4 vCPUs (Intel Xeon).", "r²SCAN single point with band energies (12 atoms, 30 k-points, bands at 76 k-points): 11 s on 16 vCPUs (Intel Xeon).", "r²SCAN single point with band energies (12 atoms, 30 k-points, bands at 5 k-points): 9 s on 4 vCPUs (Intel Xeon).", "r²SCAN+SOC single point with band energies (12 atoms, 30 k-points, with a search for the band edges over many further k-points): 19 s on 16 vCPUs (Intel Xeon).", "Together these used 10 vCPU-minutes."]}}